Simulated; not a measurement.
{"formula": "Pt9InAl2", "space_group": "P4/mmm", "property": "electric field gradients and quadrupole couplings", "method": {"name": "r²SCAN", "program": "dft", "known_error": "These runs use's own PAW data, which differ from the ground state's."}, "notes": ["The gradients are for atoms at rest. Vzz is the tensor's principal value of largest size. A coupling is the size of eQVzz/h, for the isotope's tabulated quadrupole moment Q (Stone, IAEA, INDC(NDS)-0833, 2021). A site's number counts its element's sites in the structure's order.", "Spin–orbit coupling is left out, which can move the gradients at and beside Pt and In. In our tests it moved some heavy elements' by next to nothing, and Bi's in Bi₂Se₃ by over half."], "caution": "Some of these results are doubtful; see the notes after them.", "structure": {"cell": {"a": 3.931, "c": 11.81}, "sites": [["Pt", "1a", 0, 0, 0], ["Pt", "2e", 0, 0.5, 0.5], ["Pt", "2g", 0, 0, 0.3384], ["Pt", "4i", 0, 0.5, 0.1772], ["In", "1c", 0.5, 0.5, 0], ["Al", "2h", 0.5, 0.5, 0.3352]], "relaxed_in": "r²SCAN", "starting_structure": "a calculated one from the Alexandria database"}, "values": {"sites": {"Pt1": {"Vzz_1e21_V_per_m2": -11.4, "asymmetry": 0.0, "Vzz_axis": "along c"}, "Pt2": {"Vzz_1e21_V_per_m2": -11.0, "asymmetry": 0.11, "Vzz_axis": "at right angles to c"}, "Pt3": {"Vzz_1e21_V_per_m2": -10.8, "asymmetry": 0.0, "Vzz_axis": "along c"}, "Pt4": {"Vzz_1e21_V_per_m2": -11.3, "asymmetry": 0.06, "Vzz_axis": "at right angles to c"}, "In": {"Vzz_1e21_V_per_m2": 2.86, "asymmetry": 0.0, "isotope": "115In", "quadrupole_coupling_size_MHz": 53.3, "highest_NQR_line_MHz": 8.89}, "Al": {"Vzz_1e21_V_per_m2": -0.21, "asymmetry": 0.0, "isotope": "27Al", "quadrupole_coupling_size_MHz": 0.758, "highest_NQR_line_MHz": 0.227}}}, "ground_state": {"method": "r²SCAN", "program": "dft", "energy_above_hull_meV_per_atom": 13, "magnetic_order": "none"}, "notes_on_the_results": {"notes": ["By Löwdin's projections in the DFT code, Pt1's d orbitals hold 9.05 electrons, and dxy + dx²−y² − (dxz + dyz)/2 − dz² is +0.05, with z along the axis of Vzz; Pt2's d orbitals hold 8.95 electrons, and dxy + dx²−y² − (dxz + dyz)/2 − dz² is +0.07, with z along the axis of Vzz; Pt4's d orbitals hold 8.99 electrons, and dxy + dx²−y² − (dxz + dyz)/2 − dz² is +0.06, with z along the axis of Vzz. These counts move charge from anions to cations, so they compare only between sites with like neighbours, and to about 0.03 electron. A positive imbalance makes Vzz more positive, but uneven p orbitals, which aren't counted, often outweigh it.", "The gradient at Pt1, Pt2, Pt3 and Pt4 is what is left of large parts that cancel.", "At In and Al, a coarser mesh of k-points may change the gradient by up to a quarter, or by 0.04 × 10²¹ V/m² where it is small.", "We haven't compared a gradient at Pt1, Pt2, Pt3 and Pt4 with measurement, so the known error doesn't cover it."]}, "run_times": {"this_property": ["r²SCAN single point with electric field gradients (12 atoms, 1,014 k-points): 48 s on 4 vCPUs (Intel Xeon).", "r²SCAN single point with electric field gradients on a coarser k-mesh as a check (12 atoms, 486 k-points): 17 s on 4 vCPUs (Intel Xeon).", "r²SCAN single point (12 atoms, 486 k-points): 35 s on 4 vCPUs (AMD EPYC).", "Together these used 6.7 vCPU-minutes."]}}